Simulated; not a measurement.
{"formula": "SrBi2O4", "space_group": "R-3m", "property": "Seebeck coefficient against doping and temperature", "of": {"carriers": "electrons"}, "method": {"name": "Boltzmann equation at a constant relaxation time, on HSE06's bands with spin–orbit coupling, as our own script fitted them to its levels and r²SCAN's", "program": "The DFT code and BoltzTraP2 26.3.1", "known_error": "In our only tests with gaps over 1 eV in r²SCAN, on three oxides and TiCoSb, whose gaps reach 2.2 eV, it fell short of all 14 measured coefficients, typically by a third. Our checks add no k-points between the lines that a note describes, so a value can occasionally be off by several times what they show, above all where many bands cross near an edge, as in a supercell."}, "notes": ["Each mass is that of one parabolic band with as many electrons and the same conductivity or Seebeck coefficient.", "While one sign of carrier conducts, the coefficient depends on how the relaxation time changes with energy, and not on its length. The second set of values has scattering in proportion to the density of states, which in doped crystals missed measurements by more, nearly always falling short, and sometimes had the wrong sign.", "Doping only moves the Fermi level in the static crystal's bands, which is crude at 10²¹ per cm³. Phonon drag and polarons are left out, and whether the crystal can be so doped or so heated isn't calculated.", "The remaining notes are on the crystal's structure and ground state.", "Without spin–orbit coupling, a wide gap in r²SCAN+rVV10 of an oxide of Bi is typically within about 10% of the measured edge of absorption."], "caution": "Some of these results are doubtful; see the notes after them.", "structure": {"cell": {"a": 3.966, "c": 29.43}, "sites": [["Sr", "3a", 0, 0, 0], ["Bi", "6c", 0, 0, 0.2275], ["O", "6c", 0, 0, 0.1041], ["O", "6c", 0, 0, 0.2957]], "relaxed_in": "r²SCAN+rVV10", "starting_structure": "a calculated one from the Alexandria database"}, "values": {"net_doping_per_cm3": [1e+18, 1e+19, 1e+20, 1e+21], "seebeck_coefficient_microvolt_per_K": {"300 K": [-705, -507, -309, -115], "600 K": [-763, -565, -366, -168], "900 K": [-791, -593, -394, -194]}, "seebeck_coefficient_with_scattering_by_density_of_states_microvolt_per_K": {"300 K": [-701, -503, -305, -114], "600 K": [-759, -560, -362, -163], "900 K": [-787, -589, -390, -190]}, "seebeck_coefficient_by_axis_microvolt_per_K": {"a": {"300 K": [-706, -507, -309, -116], "600 K": [-763, -565, -366, -168], "900 K": [-792, -593, -395, -194]}, "c": {"300 K": [-652, -453, -256, null], "600 K": [null, null, null, null], "900 K": [null, null, null, null]}}, "conductivity_over_relaxation_time_1e18_per_ohm_m_s": {"300 K": [0.013, 0.13, 1.3, 13], "600 K": [0.013, 0.13, 1.3, 13], "900 K": [0.012, 0.12, 1.2, 12]}, "conductivity_over_relaxation_time_by_axis_1e18_per_ohm_m_s": {"a": {"300 K": [0.019, 0.19, 1.9, 19], "600 K": [0.019, 0.19, 1.9, 19], "900 K": [0.018, 0.18, 1.8, 18]}, "c": {"300 K": [0.00047, 0.0047, 0.045, null], "600 K": [null, null, null, null], "900 K": [null, null, null, null]}}, "fermi_level_above_the_conduction_band_bottom_eV": {"300 K": [-0.15, -0.09, -0.03, 0.06], "600 K": [-0.35, -0.23, -0.11, 0.04], "900 K": [-0.56, -0.38, -0.2, 0.0]}, "conductivity_mass_in_electron_masses": {"300 K": [2.2, 2.2, 2.2, 2.2], "600 K": [2.2, 2.2, 2.2, 2.2], "900 K": [2.3, 2.3, 2.3, 2.3]}, "seebeck_mass_in_electron_masses": {"300 K": [5.2, 5.1, 5.1, 4.3], "600 K": [4.0, 4.0, 4.0, 3.6], "900 K": [3.3, 3.3, 3.3, 3.0]}, "highest_power_factor_over_relaxation_time_1e10_W_per_m_K2_s": {"300 K": 19, "600 K": 36, "900 K": 46}, "doping_at_that_power_factor_per_cm3": {"300 K": 5e+20, "600 K": 1e+21, "900 K": 1e+21}, "seebeck_coefficient_at_that_power_factor_microvolt_per_K": {"300 K": -165, "600 K": -171, "900 K": -194}, "gap_of_these_bands_eV": 3.08}, "ground_state": {"method": "r²SCAN+rVV10", "program": "dft", "energy_above_hull_meV_per_atom": 72, "magnetic_order": "none"}, "notes_on_the_results": {"notes": ["The bands are r²SCAN's, corrected by a fit to HSE06's own levels at 51 k-points. Near the edges the fit misses a point that is left out of it by about 2 meV, on average.", "The bands have a gap of 3.08 eV, against a gap of 2.56 eV in r²SCAN with spin–orbit coupling.", "Within 0.3 eV of their bottom, the conduction bands have minima at the zone-boundary point k = (0.5, 0, 0.5) (3 valleys). Here k is in the reciprocal axes of the conventional cell. Valleys with a barrier of under 15 meV between them count as one. Where two bands cross, the interpolation can make the crossing look like a valley.", "The sums count the calculated bands' states within 1.2 eV of the band edges, with BoltzTraP2's limit on the Fermi function's argument (fd._FD_XMAX) set to 60. For the second set, our script finds the mean squared velocity at each energy in bins of 0.005 meV, on up to eight randomly shifted k-meshes.", "BoltzTraP2 interpolated the bands from 706 k-points that symmetry leaves distinct, and misses further points near the edges by about 1 meV. The crystal's lattice planes lie up to 9.8 Å apart, so each k-point near a band edge was put on a line of 16 across the zone, at right angles to those planes. As a check, the sums were repeated with lines of half as many, and with a Fourier series that is smoother from one line to the next, each time with other random shifts. That changes the given tables of Seebeck coefficients and conductivities by 1% or less, with a coefficient's size taken as at least 86 μV/K and at most 500. The values along an axis are null wherever it conducts under 2% as well as the best, since the fit's errors of a few meV can exceed the bands' own dispersion along it.", "The values without an axis are for grains of all orientations side by side. It can conduct under 5% as well along c as it does at best, so the coefficient there is of little use.", "The highest power factor is sought among the dopings of 10¹⁷ to 10²¹ per cm³ that give the coefficient the carriers' own sign, and leave the Fermi level within 0.5 eV of the gap. At 900 K it is still rising at one of those limits.", "The remaining notes are on the crystal's structure and ground state.", "The crystal lies 72 meV per atom above another structure of this formula, one from the Materials Project in space group C2/m."]}, "run_times": {"this_property": ["r²SCAN single point, 2 runs (7 atoms): 6 s (100 k-points) and 10 s (392 k-points) on 4 vCPUs (Intel Xeon).", "r²SCAN single point with band energies, 2 runs (7 atoms, 100 k-points): 8 s (bands at 25 k-points) and 10 s (bands at 60 k-points) on 4 vCPUs (Intel Xeon).", "r²SCAN+SOC single point with band energies, 2 runs (7 atoms, 100 k-points): 5 s (bands at 48 k-points) and 9 s (bands at 140 k-points) on 16 vCPUs (AMD EPYC).", "r²SCAN+SOC single point with band energies, 2 runs (7 atoms, 100 k-points): 16 s (bands at 8 k-points) and 16 s (bands at 17 k-points) on 4 vCPUs (Intel Xeon).", "Gaussian-process model of a hybrid's correction to the bands, 3 runs: 1 to 2 s each on 4 vCPUs (AMD EPYC), summing to 4 s.", "HSE06+SOC single point with band energies, 2 runs (7 atoms, 49 k-points, light settings): 34 s (bands at 19 k-points) and 74 s (bands at 24 k-points) on 16 vCPUs.", "r²SCAN+SOC single point with band energies, 3 runs (7 atoms, 100 k-points): from 40 s to 60 s (both of those: bands at 184 k-points) on 16 vCPUs (Intel Xeon), summing to 2.4 min.", "BoltzTraP2, band interpolation and Boltzmann transport, 3 runs (7 atoms, 4 bands): from 8 s (362 irreducible k-points) to 13 s (706 irreducible k-points) on 4 vCPUs (AMD EPYC), summing to 34 s.", "BoltzTraP2, band interpolation and search for valleys (7 atoms, 4 bands, 161 irreducible k-points): 3 s on 4 vCPUs (AMD EPYC).", "Together these used 79 vCPU-minutes."]}}